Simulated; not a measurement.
{"formula": "Hf2N2S", "space_group": "P-3m1", "property": "point defect", "of": {"defect": "interstitial H"}, "method": {"name": "r²SCAN supercell at one k-point, searched from several starting structures in PBEsol, corrected for its size, and set against HSE06's band edges", "program": "VASP 6.6.1, with our DFT code for the band edges and the permittivity, and pydefect 0.10.1 for the correction", "known_error": "Hydrogen's levels were 0.07 eV from measured ones on average in eight semiconductors; formation energies were 0.5 eV off for Schottky and Frenkel pairs, nearly all in halides, and a like calculation of neutral oxygen vacancies was 0.8 eV off."}, "notes": ["Charges from +1 to −1 were calculated, in a supercell of 60 atoms whose images lie 9.6 Å apart. There, at one mean-value k-point, away from Γ, VASP relaxed eleven defect structures with PBEsol, and then, with r²SCAN, the best at each charge that the defect held. A relaxation stops, often at its first step in the second functional, once it is predicted to gain under 4 meV more in the first or 8 meV in the second, and that gain is counted. One that runs out of steps may have up to 50 meV left. The size correction (after Kumagai and Oba) uses a static permittivity of 21 to 25 by axis.", "H₂ is taken as no richer than at 1000 K and 1 bar, and all else is at 0 K. Steam and hydrogen's other gaseous compounds are counted only as solids at 0 K, so in a crystal that hydrogen reduces easily the true formation energy is higher.", "Only its likeliest places were calculated, so a lower one may have been missed. Only the nearest neighbours are listed, so longer bonds may be left out.", "The remaining notes are on the crystal's structure and ground state.", "A real form can lie above another if it is made at high pressure or temperature. DFT can also misrank two forms, as r²SCAN puts rutile above anatase, and hcp Co above bcc.", "The gap in r²SCAN is typically 20 to 30% too narrow, by our tests."], "caution": "The crystal's structure or ground state is in some doubt; see the notes after the results.", "structure": {"cell": {"a": 3.579, "c": 6.418}, "sites": [["Hf", "2d", "1/3", "2/3", 0.2966], ["N", "2d", "1/3", "2/3", 0.6342], ["S", "1a", 0, 0, 0]], "relaxed_in": "r²SCAN", "starting_structure": "a calculated one from the Materials Project"}, "values": {"host_band_gap_eV": 1.76, "stable_charges": [1, -1], "transition_levels": [{"charges": "+1/-1", "above_valence_band_eV": 1.2, "below_conduction_band_eV": 0.57}], "formation_energy_with_fermi_level_at_valence_band_top_eV": {"+1": 0.54, "-1": 2.93}, "formation_energy_with_fermi_level_in_mid_gap_eV": 1.42, "growth_for_these_energies": {"favours_the_defect": "most", "chemical_potentials_from_elements_at_0_K_eV": {"H": -0.71}, "in_equilibrium_with": ["H₂ gas at 1000 K and 1 bar"]}}, "ground_state": {"method": "r²SCAN", "program": "our DFT code", "energy_above_hull_meV_per_atom": 15, "magnetic_order": "none"}, "notes_on_the_results": {"notes": ["Aligned by the mean electrostatic potential, HSE06's valence-band top lies 0.36 eV below r²SCAN's, and its conduction-band bottom 0.21 eV above r²SCAN's, whose gap is 1.20 eV with the supercell's settings. These values leave out spin–orbit coupling, which hardly changes the ground state's gap. Unless it is said below, a deep level stays put while those edges move, so its depth changes by that edge's shift.", "The level (+1/−1) takes more than one electron at once (negative U), and there the charge 0 lies 0.56 eV higher by a hydrogen-like estimate.", "At a charge of +1, it has 1 N at 1.06 Å. At a charge of −1, it has 3 Hf at 2.03 Å and 3 N at 2.23 Å.", "The remaining notes are on the crystal's structure and ground state.", "The crystal lies 15 meV per atom above another structure of this formula, one built by analogy with a form of Zr₂N₂S, in space group P6_3/mmc."]}, "run_times": {"this_property": ["Our DFT code, r²SCAN single point (5 atoms, 196 k-points): 5 s on 4 vCPUs (AMD EPYC).", "Our DFT code, HSE06 single point (5 atoms, 243 k-points): 13 s on 16 vCPUs (AMD EPYC).", "Our DFT code, r²SCAN single point with band energies (5 atoms, 320 k-points, bands at 4 k-points): 5 s on 4 vCPUs (AMD EPYC).", "Our DFT code, r²SCAN DFPT Γ-point phonons, permittivity and Born charges with their ground state (5 atoms, 243 k-points, further k-points of its own for the field's response): 32 s on 4 vCPUs (AMD EPYC).", "pydefect, finite-size charge corrections, 11 runs: 2 to 3 s each on 4 vCPUs (AMD EPYC), summing to 23 s.", "Its runs, timed or not, include those on the perfect crystal, and any on an element, but not those behind its hull of competing phases."]}}